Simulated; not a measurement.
{"formula": "Rb2NaAl6F21", "space_group": "C2", "property": "point defect", "of": {"defect": "Na on Rb's site"}, "method": {"name": "r²SCAN supercell at one k-point, searched from several starting structures in PBEsol, corrected for its size, and set against HSE06's band edges", "program": "VASP 6.6.1, with our DFT code for the band edges and the permittivity, and pydefect 0.10.1 for the correction"}, "notes": ["An electron that might trap itself beside it wasn't sought. Only the nearest neighbours are listed, so longer bonds may be left out.", "The remaining notes are on the crystal's structure and ground state.", "The gap of a halide in r²SCAN is typically 25 to 35% too narrow, by our tests."], "caution": "Some of these results are doubtful; see the notes after them.", "values": {"stable_charges": null, "transition_levels": null, "formation_energy_with_fermi_level_at_valence_band_top_eV": null, "formation_energy_with_fermi_level_in_mid_gap_eV": null}, "structure": {"cell": {"a": 12.044, "b": 6.976, "c": 10.148, "beta": 113.19}, "sites": [["Rb", "4c", 0.1369, 0, 0.9066], ["Na", "2a", 0, 0.4787, 0], ["Al", "4c", 0.0635, 0.4653, 0.6909], ["Al", "4c", 0.1867, 0.7162, 0.3069], ["Al", "4c", 0.1867, 0.2156, 0.3099], ["F", "2b", 0, 0.5127, 0.5], ["F", "4c", 0.0347, 0.6492, 0.2863], ["F", "4c", 0.0525, 0.2841, 0.3395], ["F", "4c", 0.1076, 0.224, 0.1252], ["F", "4c", 0.1231, 0.4226, 0.8757], ["F", "4c", 0.1454, 0.9649, 0.3118], ["F", "4c", 0.1401, 0.7172, 0.12], ["F", "4c", 0.1603, 0.2835, 0.6642], ["F", "4c", 0.1754, 0.6498, 0.7119], ["F", "4c", 0.2305, 0.7047, 0.4989], ["F", "4c", 0.2308, 0.4658, 0.3133]], "relaxed_in": "r²SCAN", "starting_structure": "a calculated one from the Open Quantum Materials Database"}, "ground_state": {"method": "r²SCAN", "program": "our DFT code", "energy_above_hull_meV_per_atom": 1, "magnetic_order": "none"}, "notes_on_the_results": {"notes": ["By its imaginary polar vibration the perfect crystal would distort at 0 K, and these numbers are for the undistorted form.", "Charges from +2 to −2 were calculated, in a supercell of 90 atoms whose images lie 10.1 Å apart. There, at one mean-value k-point, away from Γ, VASP relaxed 15 defect structures with PBEsol, and then, with r²SCAN, the best at each charge that the defect held. A relaxation stops, often at its first step in the second functional, once it is predicted to gain under 4 meV more in the first or 8 meV in the second, and that gain is counted. One that runs out of steps may have up to 50 meV left. The size correction (after Kumagai and Oba) uses a static permittivity taken as 4.8 to 11.7 by axis. In our DFT code's perturbation theory with r²SCAN a polar vibration is imaginary, at 25i cm⁻¹, so the crystal has no static permittivity of its own, and that vibration is taken as real and very soft.", "The band edges are HSE06's, by our DFT code, 9.6 eV apart. Aligned by the mean electrostatic potential, HSE06's valence-band top lies 1.14 eV below r²SCAN's, and its conduction-band bottom 0.19 eV above r²SCAN's, whose gap is 8.24 eV with the supercell's settings. Unless it is said below, a deep level stays put while those edges move, so its depth changes by that edge's shift.", "The defect's levels aren't settled, since at a charge of +2 a run didn't finish or didn't settle.", "The study goes on without counting those runs of the defect, so none of the numbers below is settled. That leaves no calculated state at a charge of +2, though one there may be stable. It may lie far lower, so any formation energy below may be far too high, and any charge beyond those that were calculated is a guess. As the Fermi level rises through the gap, the defect's charge goes from +1 to 0. (+1/0) lies 2.10 eV above the valence-band top and 7.47 eV below the conduction-band bottom: its hole traps itself on a single F (one with 1 Al, 2 Na and 1 Rb neighbours). That comes from the closed shell's own orbital, counted from the band edge, which avoids the self-interaction that spreads such a carrier. This level moves with that edge, so HSE06's shift is no part of its depth. This study doesn't try the perfect crystal, which may trap a hole as deeply by itself.", "At a charge of 0, it has 6 F at 2.31 to 3.34 Å, where Rb had 12 F at 2.85 to 3.30 Å (of which 6 F are now 3.54 to 4.35 Å away), and lies 1.0 Å off the site. At a charge of +1 the defect has the trapped hole. 95% of its orbital is on one F. The F's bond to Al, of 1.76 Å, lengthens by 0.35 Å, its 2 bonds to Na, of 2.31 Å, lengthen by between 0.18 and 1.19 Å, and its bond to Rb, of 3.22 Å, lengthens by 0.25 Å. The F moves 0.24 Å relative to those neighbours.", "Formation energy, not settled: 0.43 eV with the Fermi level in mid-gap (−1.67 eV at the valence-band top and 0.43 eV at the conduction-band bottom), under the conditions of growth that favour the defect most, with chemical potentials, counted from the elements at 0 K, of −5.11 eV for Na and −5.48 eV for Rb, in equilibrium with solid AlF₃ from the Materials Project, solid Rb₂NaAl₃F₁₂ from the Materials Project and solid Na₅Al₃F₁₄ from the Materials Project. Under the conditions that favour it least, it costs 0.39 eV more. Where the energy is below zero, the defect would form until it had moved the Fermi level. These energies put the crystal 1 meV per atom above its competing phases of other formulas, which is within the functional's error, so it is taken as level with them, which narrows the chemical potentials' range or fixes them.", "At a charge of +1 the defect can capture an electron from the conduction-band bottom, which frees 7.47 eV. Its luminescence isn't settled, since its levels aren't, so these numbers are only for information. The atoms then move, by 9.2 amu^½ Å in mass-weighted distance, and give 2.52 eV to phonons, so the emission peaks at 4.94 eV. Of that relaxation, 0.71 eV is the correction for the cell's size, mostly for the ions' polarisation beyond it. The motion and its forces are only those within the cell. By the forces that set off that motion, the phonons' mean energy is 47 meV, and so the Huang–Rhys factor is 53. That makes the band 0.81 eV wide at half its height in the cold, and 0.96 eV at 300 K. The two states' parabolas cross 2.4 eV up, which is the classical barrier to capture without light. Any error in HSE06's gap passes into these energies.", "At a charge of +2 at least one starting structure didn't settle, or rearranged the whole cell, and is left out."], "on_the_method": {"known_error": "This sort of defect wasn't checked systematically, but donors' levels deeper than 0.1 eV were 0.4 eV from measured ones on average, and anion vacancies' 0.6 eV; formation energies were 0.5 eV off for Schottky and Frenkel pairs, nearly all in halides, and a like calculation of neutral oxygen vacancies was 0.8 eV off."}}, "run_times": {"this_property": ["Our DFT code, r²SCAN single point (30 atoms, 24 k-points): 16 s on 4 vCPUs (Intel Xeon).", "Our DFT code, HSE06 single point with band energies (30 atoms, 15 k-points, bands at 1 k-point): 95 s on 16 vCPUs (Intel Xeon).", "Our DFT code, r²SCAN single point with band energies (30 atoms, 63 k-points, bands at 4 k-points): 8 s on 16 vCPUs (AMD EPYC).", "Our DFT code, r²SCAN DFPT Γ-point phonons, permittivity and Born charges with their ground state (30 atoms, 24 k-points, further k-points of its own for the field's response): 1.7 min on 16 vCPUs (Intel Xeon).", "pydefect, finite-size charge corrections, 21 runs: 2 to 4 s each on 4 vCPUs, summing to 49 s.", "Its runs, timed or not, include those on the perfect crystal, and any on an element, but not those behind its hull of competing phases."]}}